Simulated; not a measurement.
{"formula": "BaBi3Fe3TiO12", "space_group": "R3", "property": "effective masses", "method": {"name": "r²SCAN+U without spin–orbit coupling or phonons, as the bare bands' conductivity masses, averaged over each edge's carriers at 300 K", "program": "The DFT code and BoltzTraP2 26.3.1"}, "notes": ["A carrier's mass is the harmonic mean over directions.", "The distance to the next band is the least at one k-point, among the states within 0.1 eV of the edge.", "Spin–orbit coupling on its heavy atoms can change the masses markedly.", "The moments are held in their order, which a real crystal may have lost at 300 K. Another order, even of nearly the same energy, can halve or double a heavy mass.", "Values are capped at 50 mₑ. A heavier mass is only rough, and the interpolation's noise can make it far too light.", "The calculated cell is nearly 4 copies of a smaller one. That folds the bands, so the next band can be the same one, brought from another wavevector.", "These masses can depend strongly on the U, and with the same U two codes differed by a quarter in one of our tests. Real carriers in such a crystal may hop as small polarons, which are left out.", "The remaining notes are on the crystal's structure and ground state.", "In our tests on oxides, the gap in r²SCAN with a U missed measured ones by 0.5 eV on average, and was about as often too wide as too narrow.", "r²SCAN+U can choose the wrong magnetic order, or give one to a crystal that really has none."], "caution": "Some of these results are doubtful; see the notes after them.", "structure": {"cell": {"a": 5.623, "c": 27.9}, "sites": [["Ba", "3a", 0, 0, 0.0004], ["Bi", "3a", 0, 0, 0.2341], ["Bi", "3a", 0, 0, 0.4846], ["Bi", "3a", 0, 0, 0.7337], ["Fe", "3a", 0, 0, 0.1264], ["Fe", "3a", 0, 0, 0.3748], ["Fe", "3a", 0, 0, 0.877], ["Ti", "3a", 0, 0, 0.6197], ["O", "9b", 0.0037, 0.4444, 0.2555], ["O", "9b", 0.1135, 0.7621, 0.8428], ["O", "9b", 0.1238, 0.3475, 0.0918], ["O", "9b", 0.1543, 0.7997, 0.3422]], "relaxed_in": "r²SCAN+U (U = 2.5 eV on Fe and 1.4 eV on Ti)", "starting_structure": "a calculated one from the Materials Project"}, "values": {"electron_mass_mₑ": 13, "electron_masses_by_direction_mₑ": {"in the ab plane": 9.0, "along c": "over 50"}, "electron_density_of_states_mass_mₑ": 8.6, "effective_density_of_conduction_states_at_300_K_per_cm3": 6.3e+20, "distance_to_the_next_conduction_band_of_its_spin_eV": 0.08, "hole_mass_mₑ": 8.9, "hole_masses_by_direction_mₑ": {"in the ab plane": 6.8, "along c": 23}, "hole_density_of_states_mass_mₑ": 12, "effective_density_of_valence_states_at_300_K_per_cm3": 1.1e+21, "distance_to_the_next_valence_band_of_its_spin_eV": 0.0}, "ground_state": {"method": "r²SCAN+U", "program": "dft", "energy_above_hull_meV_per_atom": 20, "magnetic_order": "antiferromagnetic"}, "notes_on_the_results": {"notes": ["Electrons: 9.01 mₑ in the ab plane and 760 along c, with a harmonic mean of 13.4. Their density-of-states mass, with all bands and valleys, is 8.58 mₑ. At the edge's own wavevector, the next band of its spin lies 0.09 eV higher. Among the states within 0.1 eV of the edge, that vertical distance falls to about 0.08 eV."], "on_the_method": {"known_error": "We have no test on magnets or on bands as narrow as its electrons' and holes', whose masses depend strongly on the functional and the U, and whose real carriers often hop as small polarons."}}, "run_times": {"this_property": ["r²SCAN+U single point with band energies, 8 runs (40 atoms, 98 k-points, spin-polarised): from 24 s (bands at 1 k-point) to 3.8 min (bands at 160 k-points) on 16 vCPUs (AMD EPYC), summing to 21 min.", "BoltzTraP2, band interpolation and Boltzmann transport (40 atoms, 38 bands, 233 irreducible k-points): 11 s on 4 vCPUs (AMD EPYC).", "Together these used 5.5 vCPU-hours."]}}